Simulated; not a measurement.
{"material": "amorphous Si₀.₇B₀.₃O₀.₄₁N₀.₉₆ on 4H-SiC", "family": "amorphous insulators on GaN and silicon carbide", "design": {"channel": "4H-SiC", "host": "Si", "guest": "B", "share": 0.3, "nitrogen": 0.7}, "what": "one periodic stack of amorphous Si₀.₇B₀.₃O₀.₄₁N₀.₉₆ and 4H-SiC(0001), with two interfaces", "formula": "B16C120H24N58O25Si158", "method": "Quenched from the melt with the learned potential PET-MAD, and partly relaxed in r²SCAN with the channel's inner planes held. The barriers use this stack's line-up, HSE06 edges for the channel, and dielectric-dependent PBE0 edges for the vibrating glass. The channel is two mirrored halves, whose backs are capped with hydrogen and face each other across a gap.", "check_against_measurements": {"summary": "Barriers for holes were compared with 18 photoemission values from three groups, mostly of simple oxides on GaN. A change of insulator within one group's values was 0.63 eV off, against 1.03 eV for predicting no change, but among the metal oxides alone it was hardly better than predicting no change. Barriers for electrons failed the same check (1.6 eV off, no better than no change), and oxynitrides, the interface's own dipole and the other properties are unchecked.", "properties": {"barrier for holes": {"bar": "missed, with an error in a change of 0.63 eV, where 0.5 was allowed and predicting no change gives 1.03", "least_change_taken_as_resolved": "0.65 eV"}}, "failed": {"barrier for electrons": "an error in a change of 1.63 eV, against a bar of 0.50 and 1.60 for predicting no change"}}, "known_limit": "Against 12 measured cases on GaN and SiC, ten of this method's conduction edges were within about 0.8 eV, as often high as low. MgO's was about 3 eV too low, and that of an oxide of Al and Ti 1.5 eV too high. So a change in the barrier for electrons between insulators was no better than predicting none.", "caveats": ["By our own rule, a cell is partly crystallised if its cations' strongest Bragg peak is over half a perfect crystal's. Glassy ones have 0.15 to 0.4 of it, and some lie between.", "The hybrid's gaps of these glasses can miss those of real films by about 2 eV either way. Silica's is 9.9 eV against a measured 8.9 (Afanas'ev and Stesmans, 2000), and MgO's barriers on GaN are 2.3 eV for holes and 0.1 for electrons, against a measured 1.2 and 2.8 (Supardan and colleagues, 2019)."], "quench_ps": 13.8, "partly_crystallised": false, "strongest_bragg_peak_of_the_cations": 0.151, "barriers_ev": {"electrons": 2.044, "holes": 0.726}, "r2scan_gap_at_one_k_point_ev": 0.87, "largest_force_left_ev_angstrom": 0.109, "structure_from_learned_potential": {"lattice_angstrom": [[9.228, 5.328, 0.0], [-9.228, 5.328, 0.0], [0.0, 0.0, 46.234]], "sites_fractional": [["Si", 0.0054, 0.4978, 0.5908], ["Si", 0.1716, 0.8431, 0.5908], ["Si", 0.9961, 0.0034, 0.5938], ["Si", 0.1668, 0.3237, 0.5954], ["Si", 0.3305, 0.6647, 0.5943], ["Si", 0.3398, 0.1729, 0.5931], ["Si", 0.5038, 0.5034, 0.5938], ["Si", 0.6633, 0.8217, 0.5928], ["Si", 0.5008, 0.0024, 0.5919], ["Si", 0.6746, 0.3368, 0.5902], ["Si", 0.8509, 0.6724, 0.5934], ["Si", 0.8257, 0.1575, 0.5926], ["C", 0.1682, 0.67, 0.5789], ["C", 0.3378, 0.0056, 0.5782], ["C", 0.1677, 0.1637, 0.5797], ["C", 0.3319, 0.4968, 0.5806], ["C", 0.4989, 0.8307, 0.5806], ["C", 0.5045, 0.3377, 0.5796], ["C", 0.6734, 0.6626, 0.5799], ["C", 0.8281, 0.9936, 0.5789], ["C", 0.6669, 0.166, 0.5776], ["C", 0.8408, 0.5036, 0.5781], ["C", 0.0031, 0.8405, 0.579], ["C", 0.0003, 0.3262, 0.5807], ["Si", 0.1671, 0.6673, 0.5381], ["Si", 0.3341, 0.0014, 0.5378], ["Si", 0.1667, 0.166, 0.5386], ["Si", 0.3324, 0.4988, 0.5392], ["Si", 0.4995, 0.8326, 0.5388], ["Si", 0.5002, 0.3342, 0.5384], ["Si", 0.668, 0.6656, 0.5387], ["Si", 0.8322, 0.9986, 0.5383], ["Si", 0.6666, 0.1662, 0.5375], ["Si", 0.8347, 0.5012, 0.5377], ["Si", 0.9999, 0.8348, 0.5382], ["Si", 0.0005, 0.3316, 0.5388], ["C", 0.1667, 0.5, 0.5248], ["C", 0.3333, 0.8333, 0.5248], ["C", 0.1667, 1.0, 0.5248], ["C", 0.3333, 0.3333, 0.5248], ["C", 0.5, 0.6667, 0.5248], ["C", 0.5, 0.1667, 0.5248], ["C", 0.6667, 0.5, 0.5248], ["C", 0.8333, 0.8333, 0.5248], ["C", 0.6667, 1.0, 0.5248], ["C", 0.8333, 0.3333, 0.5248], ["C", 0.0, 0.6667, 0.5248], ["C", 0.0, 0.1667, 0.5248], ["Si", 0.1667, 0.5, 0.4838], ["Si", 0.3333, 0.8333, 0.4838], ["Si", 0.1667, 1.0, 0.4838], ["Si", 0.3333, 0.3333, 0.4838], ["Si", 0.5, 0.6667, 0.4838], ["Si", 0.5, 0.1667, 0.4838], ["Si", 0.6667, 0.5, 0.4838], ["Si", 0.8333, 0.8333, 0.4838], ["Si", 0.6667, 1.0, 0.4838], ["Si", 0.8333, 0.3333, 0.4838], ["Si", 0.0, 0.6667, 0.4838], ["Si", 0.0, 0.1667, 0.4838], ["C", 0.1667, 0.6667, 0.4702], ["C", 0.3333, 0.0, 0.4702], ["C", 0.1667, 0.1667, 0.4702], ["C", 0.3333, 0.5, 0.4702], ["C", 0.5, 0.8333, 0.4702], ["C", 0.5, 0.3333, 0.4702], ["C", 0.6667, 0.6667, 0.4702], ["C", 0.8333, 0.0, 0.4702], ["C", 0.6667, 0.1667, 0.4702], ["C", 0.8333, 0.5, 0.4702], ["C", 0.0, 0.8333, 0.4702], ["C", 0.0, 0.3333, 0.4702], ["Si", 0.1667, 0.6667, 0.4293], ["Si", 0.3333, 0.0, 0.4293], ["Si", 0.1667, 0.1667, 0.4293], ["Si", 0.3333, 0.5, 0.4293], ["Si", 0.5, 0.8333, 0.4293], ["Si", 0.5, 0.3333, 0.4293], ["Si", 0.6667, 0.6667, 0.4293], ["Si", 0.8333, 0.0, 0.4293], ["Si", 0.6667, 0.1667, 0.4293], ["Si", 0.8333, 0.5, 0.4293], ["Si", 0.0, 0.8333, 0.4293], ["Si", 0.0, 0.3333, 0.4293], ["C", 1.0, 0.5, 0.4159], ["C", 0.1667, 0.8333, 0.4159], ["C", 0.0, 0.0, 0.4159], ["C", 0.1667, 0.3333, 0.4159], ["C", 0.3333, 0.6667, 0.4159], ["C", 0.3333, 0.1667, 0.4159], ["C", 0.5, 0.5, 0.4159], ["C", 0.6667, 0.8333, 0.4159], ["C", 0.5, 1.0, 0.4159], ["C", 0.6667, 0.3333, 0.4159], ["C", 0.8333, 0.6667, 0.4159], ["C", 0.8333, 0.1667, 0.4159], ["Si", 1.0, 0.5, 0.3749], ["Si", 0.1667, 0.8333, 0.3749], ["Si", 0.0, 0.0, 0.3749], ["Si", 0.1667, 0.3333, 0.3749], ["Si", 0.3333, 0.6667, 0.3749], ["Si", 0.3333, 0.1667, 0.3749], ["Si", 0.5, 0.5, 0.3749], ["Si", 0.6667, 0.8333, 0.3749], ["Si", 0.5, 1.0, 0.3749], ["Si", 0.6667, 0.3333, 0.3749], ["Si", 0.8333, 0.6667, 0.3749], ["Si", 0.8333, 0.1667, 0.3749], ["C", 0.1667, 0.6667, 0.3612], ["C", 0.3333, 0.0, 0.3612], ["C", 0.1667, 0.1667, 0.3612], ["C", 0.3333, 0.5, 0.3612], ["C", 0.5, 0.8333, 0.3612], ["C", 0.5, 0.3333, 0.3612], ["C", 0.6667, 0.6667, 0.3612], ["C", 0.8333, 0.0, 0.3612], ["C", 0.6667, 0.1667, 0.3612], ["C", 0.8333, 0.5, 0.3612], ["C", 0.0, 0.8333, 0.3612], ["C", 0.0, 0.3333, 0.3612], ["H", 0.1667, 0.6667, 0.3381], ["H", 0.3333, 0.0, 0.3381], ["H", 0.1667, 0.1667, 0.3381], ["H", 0.3333, 0.5, 0.3381], ["H", 0.5, 0.8333, 0.3381], ["H", 0.5, 0.3333, 0.3381], ["H", 0.6667, 0.6667, 0.3381], ["H", 0.8333, 0.0, 0.3381], ["H", 0.6667, 0.1667, 0.3381], ["H", 0.8333, 0.5, 0.3381], ["H", 0.0, 0.8333, 0.3381], ["H", 0.0, 0.3333, 0.3381], ["Si", 0.9939, 0.5038, 0.9983], ["Si", 0.1694, 0.8413, 0.9978], ["Si", 0.9997, 0.0078, 0.007], ["Si", 0.1698, 0.3559, 0.9981], ["Si", 0.3376, 0.6748, 0.0021], ["Si", 0.3282, 0.1708, 1.0], ["Si", 0.5003, 0.5021, 0.0011], ["Si", 0.6615, 0.8445, 0.0001], ["Si", 0.4959, 0.0027, 0.0049], ["Si", 0.6574, 0.3303, 0.9981], ["Si", 0.8334, 0.6918, 0.9937], ["Si", 0.836, 0.1762, 0.9986], ["C", 0.1639, 0.6716, 0.0124], ["C", 0.3272, 0.0051, 0.0146], ["C", 0.1645, 0.179, 0.0121], ["C", 0.3362, 0.5063, 0.0147], ["C", 0.4991, 0.8387, 0.0165], ["C", 0.4963, 0.3337, 0.0145], ["C", 0.6661, 0.6767, 0.0114], ["C", 0.8327, 0.0073, 0.0135], ["C", 0.6687, 0.1722, 0.0139], ["C", 0.8263, 0.5095, 0.0094], ["C", 0.0013, 0.84, 0.0126], ["C", 0.9986, 0.341, 0.0131], ["Si", 0.1658, 0.6676, 0.0538], ["Si", 0.3315, 0.0005, 0.0549], ["Si", 0.167, 0.1698, 0.0547], ["Si", 0.3335, 0.5006, 0.0549], ["Si", 0.4999, 0.8333, 0.0559], ["Si", 0.4998, 0.3328, 0.0547], ["Si", 0.6671, 0.6681, 0.0535], ["Si", 0.8328, 0.0014, 0.0551], ["Si", 0.6682, 0.1691, 0.0546], ["Si", 0.8314, 0.5024, 0.0526], ["Si", 0.9998, 0.8328, 0.0544], ["Si", 0.9998, 0.3351, 0.054], ["C", 0.1667, 0.5, 0.068], ["C", 0.3333, 0.8333, 0.068], ["C", 0.1667, 1.0, 0.068], ["C", 0.3333, 0.3333, 0.068], ["C", 0.5, 0.6667, 0.068], ["C", 0.5, 0.1667, 0.068], ["C", 0.6667, 0.5, 0.068], ["C", 0.8333, 0.8333, 0.068], ["C", 0.6667, 1.0, 0.068], ["C", 0.8333, 0.3333, 0.068], ["C", 0.0, 0.6667, 0.068], ["C", 0.0, 0.1667, 0.068], ["Si", 0.1667, 0.5, 0.1089], ["Si", 0.3333, 0.8333, 0.1089], ["Si", 0.1667, 1.0, 0.1089], ["Si", 0.3333, 0.3333, 0.1089], ["Si", 0.5, 0.6667, 0.1089], ["Si", 0.5, 0.1667, 0.1089], ["Si", 0.6667, 0.5, 0.1089], ["Si", 0.8333, 0.8333, 0.1089], ["Si", 0.6667, 1.0, 0.1089], ["Si", 0.8333, 0.3333, 0.1089], ["Si", 0.0, 0.6667, 0.1089], ["Si", 0.0, 0.1667, 0.1089], ["C", 0.1667, 0.6667, 0.1226], ["C", 0.3333, 0.0, 0.1226], ["C", 0.1667, 0.1667, 0.1226], ["C", 0.3333, 0.5, 0.1226], ["C", 0.5, 0.8333, 0.1226], ["C", 0.5, 0.3333, 0.1226], ["C", 0.6667, 0.6667, 0.1226], ["C", 0.8333, 0.0, 0.1226], ["C", 0.6667, 0.1667, 0.1226], ["C", 0.8333, 0.5, 0.1226], ["C", 0.0, 0.8333, 0.1226], ["C", 0.0, 0.3333, 0.1226], ["Si", 0.1667, 0.6667, 0.1634], ["Si", 0.3333, 0.0, 0.1634], ["Si", 0.1667, 0.1667, 0.1634], ["Si", 0.3333, 0.5, 0.1634], ["Si", 0.5, 0.8333, 0.1634], ["Si", 0.5, 0.3333, 0.1634], ["Si", 0.6667, 0.6667, 0.1634], ["Si", 0.8333, 0.0, 0.1634], ["Si", 0.6667, 0.1667, 0.1634], ["Si", 0.8333, 0.5, 0.1634], ["Si", 0.0, 0.8333, 0.1634], ["Si", 0.0, 0.3333, 0.1634], ["C", 1.0, 0.5, 0.1769], ["C", 0.1667, 0.8333, 0.1769], ["C", 0.0, 0.0, 0.1769], ["C", 0.1667, 0.3333, 0.1769], ["C", 0.3333, 0.6667, 0.1769], ["C", 0.3333, 0.1667, 0.1769], ["C", 0.5, 0.5, 0.1769], ["C", 0.6667, 0.8333, 0.1769], ["C", 0.5, 1.0, 0.1769], ["C", 0.6667, 0.3333, 0.1769], ["C", 0.8333, 0.6667, 0.1769], ["C", 0.8333, 0.1667, 0.1769], ["Si", 1.0, 0.5, 0.2178], ["Si", 0.1667, 0.8333, 0.2178], ["Si", 0.0, 0.0, 0.2178], ["Si", 0.1667, 0.3333, 0.2178], ["Si", 0.3333, 0.6667, 0.2178], ["Si", 0.3333, 0.1667, 0.2178], ["Si", 0.5, 0.5, 0.2178], ["Si", 0.6667, 0.8333, 0.2178], ["Si", 0.5, 1.0, 0.2178], ["Si", 0.6667, 0.3333, 0.2178], ["Si", 0.8333, 0.6667, 0.2178], ["Si", 0.8333, 0.1667, 0.2178], ["C", 0.1667, 0.6667, 0.2315], ["C", 0.3333, 0.0, 0.2315], ["C", 0.1667, 0.1667, 0.2315], ["C", 0.3333, 0.5, 0.2315], ["C", 0.5, 0.8333, 0.2315], ["C", 0.5, 0.3333, 0.2315], ["C", 0.6667, 0.6667, 0.2315], ["C", 0.8333, 0.0, 0.2315], ["C", 0.6667, 0.1667, 0.2315], ["C", 0.8333, 0.5, 0.2315], ["C", 0.0, 0.8333, 0.2315], ["C", 0.0, 0.3333, 0.2315], ["H", 0.1667, 0.6667, 0.2546], ["H", 0.3333, 0.0, 0.2546], ["H", 0.1667, 0.1667, 0.2546], ["H", 0.3333, 0.5, 0.2546], ["H", 0.5, 0.8333, 0.2546], ["H", 0.5, 0.3333, 0.2546], ["H", 0.6667, 0.6667, 0.2546], ["H", 0.8333, 0.0, 0.2546], ["H", 0.6667, 0.1667, 0.2546], ["H", 0.8333, 0.5, 0.2546], ["H", 0.0, 0.8333, 0.2546], ["H", 0.0, 0.3333, 0.2546], ["Si", 0.8056, 0.93, 0.8814], ["B", 0.523, 0.0555, 0.7525], ["N", 0.8009, 0.5158, 0.8764], ["Si", 0.8954, 0.652, 0.6916], ["N", 0.5298, 0.2582, 0.7219], ["N", 0.495, 0.5117, 0.632], ["B", 0.6741, 0.3406, 0.7342], ["Si", 0.3419, 0.026, 0.6429], ["N", 0.5664, 0.6632, 0.6786], ["N", 0.8533, 0.3951, 0.9125], ["O", 0.2431, 0.2735, 0.8923], ["N", 0.0148, 0.4942, 0.6299], ["N", 0.3464, 0.9945, 0.6803], ["Si", 0.0282, 0.9276, 0.6911], ["Si", 0.9314, 0.3375, 0.9387], ["O", 0.8511, 0.7612, 0.9604], ["B", 0.7672, 0.3361, 0.6911], ["Si", 0.2342, 0.0169, 0.94], ["N", 0.9901, 0.4977, 0.9613], ["O", 0.4922, 0.3656, 0.9156], ["O", 0.4936, 0.5277, 0.872], ["B", 0.9712, 0.3665, 0.8283], ["Si", 0.0822, 0.6917, 0.8095], ["N", 0.3004, 0.646, 0.6311], ["N", 0.1634, 0.8446, 0.9599], ["N", 0.7881, 0.3217, 0.7209], ["N", 0.1934, 0.3301, 0.7905], ["N", 0.3762, 0.5432, 0.9191], ["O", 0.9669, 0.6974, 0.8324], ["O", 0.2317, 0.8481, 0.81], ["O", 0.2725, 0.6155, 0.7768], ["N", 0.8418, 0.178, 0.9611], ["Si", 0.7151, 0.8127, 0.6963], ["N", 0.8047, 0.9295, 0.9183], ["B", 0.1058, 0.0598, 0.7412], ["O", 0.4569, 0.6683, 0.8236], ["B", 0.1608, 0.5696, 0.6349], ["N", 0.4958, 0.0329, 0.629], ["N", 0.9143, 0.6387, 0.7269], ["N", 0.9517, 0.6786, 0.9195], ["Si", 0.4277, 0.5305, 0.6997], ["N", 0.6989, 0.6418, 0.8307], ["Si", 0.7381, 0.0084, 0.9415], ["N", 0.7833, 0.12, 0.6294], ["Si", 0.0824, 0.7701, 0.7395], ["N", 0.3561, 0.1881, 0.6318], ["N", 0.833, 0.4823, 0.677], ["Si", 0.5719, 0.0321, 0.8501], ["Si", 0.0167, 0.1983, 0.7835], ["O", 0.3614, 0.6837, 0.9678], ["Si", 0.3625, 0.0223, 0.8028], ["N", 0.6551, 0.2023, 0.6768], ["N", 0.3422, 0.3555, 0.6832], ["N", 0.8041, 0.718, 0.7769], ["Si", 0.8855, 0.1552, 0.8505], ["N", 0.314, 0.5905, 0.709], ["Si", 0.8371, 0.6653, 0.8568], ["B", 0.2713, 0.6797, 0.7148], ["B", 0.2285, 0.8584, 0.691], ["B", 0.4813, 0.4873, 0.7572], ["N", 0.7306, 0.8456, 0.731], ["N", 0.3994, 0.0644, 0.7649], ["B", 0.8704, 0.5392, 0.905], ["N", 0.9859, 0.3258, 0.7646], ["N", 0.0788, 0.7915, 0.6759], ["Si", 0.5095, 0.0472, 0.8978], ["Si", 0.8535, 0.5918, 0.7613], ["N", 0.3186, 0.1732, 0.9625], ["Si", 0.3927, 0.2086, 0.7467], ["B", 0.5729, 0.659, 0.647], ["Si", 0.3309, 0.2971, 0.7999], ["O", 0.5043, 0.4756, 0.9665], ["N", 0.0813, 0.0085, 0.9226], ["B", 0.0878, 0.1433, 0.6473], ["N", 0.3953, 0.0607, 0.922], ["Si", 0.3961, 0.4311, 0.8999], ["O", 0.2876, 0.13, 0.8079], ["B", 0.0543, 0.7823, 0.6433], ["Si", 0.2786, 0.5619, 0.9426], ["Si", 0.9095, 0.8283, 0.9223], ["Si", 0.7919, 0.9712, 0.6433], ["Si", 0.479, 0.33, 0.9495], ["O", 0.9737, 0.0992, 0.8747], ["N", 0.5106, 0.0487, 0.8192], ["O", 0.5059, 0.5114, 0.7283], ["N", 0.7403, 0.4074, 0.7637], ["Si", 0.5111, 0.1109, 0.6998], ["N", 0.7131, 0.3425, 0.6264], ["O", 0.5126, 0.0044, 0.7243], ["N", 0.8529, 0.7984, 0.8801], ["N", 0.1827, 0.8776, 0.628], ["Si", 0.1364, 0.4577, 0.7855], ["O", 0.76, 0.964, 0.6776], ["B", 0.2333, 0.2199, 0.6974], ["N", 0.8989, 0.3222, 0.856], ["O", 0.189, 0.6333, 0.926], ["Si", 0.661, 0.1713, 0.641], ["N", 0.6641, 0.7992, 0.6302], ["O", 0.6652, 0.8837, 0.9664], ["O", 0.4787, 0.9865, 0.9707], ["O", 0.5069, 0.6011, 0.7747], ["O", 0.0178, 0.2663, 0.919], ["N", 0.726, 0.9973, 0.8568], ["O", 0.5116, 0.8577, 0.7778], ["N", 0.2212, 0.7776, 0.718], ["Si", 0.084, 0.1676, 0.9055], ["N", 0.6179, 0.1837, 0.8735], ["Si", 0.8578, 0.4939, 0.6408], ["Si", 0.511, 0.5621, 0.8386], ["N", 0.9099, 0.6723, 0.6301], ["Si", 0.8146, 0.2866, 0.7565], ["N", 0.4376, 0.3484, 0.7695], ["N", 0.0033, 0.0504, 0.7631], ["O", 0.4255, 0.4029, 0.8252], ["N", 0.9711, 0.0197, 0.6314], ["N", 0.9496, 0.218, 0.817], ["N", 0.0586, 0.5065, 0.8136], ["Si", 0.7785, 0.3405, 0.8779], ["B", 0.7501, 0.6822, 0.8037], ["B", 0.6519, 0.9779, 0.7781], ["O", 0.4518, 0.918, 0.8741], ["Si", 0.8239, 0.8882, 0.7604], ["O", 0.1857, 0.4044, 0.9641], ["N", 0.6305, 0.0594, 0.924], ["N", 0.2359, 0.1855, 0.7283], ["N", 0.1151, 0.1076, 0.678], ["N", 0.8557, 0.7876, 0.6844], ["N", 0.0345, 0.6847, 0.7731], ["Si", 0.4388, 0.6917, 0.789], ["N", 0.6087, 0.2855, 0.9612], ["N", 0.0771, 0.9243, 0.7272], ["Si", 0.5384, 0.1117, 0.9471], ["Si", 0.3529, 0.3452, 0.646], ["Si", 0.0755, 0.6695, 0.9422], ["N", 0.6728, 0.1107, 0.7654], ["N", 0.1755, 0.2882, 0.6333], ["O", 0.7605, 0.9503, 0.7865]]}, "structure_after_r2scan": {"lattice_angstrom": [[9.228, 5.328, 0.0], [-9.228, 5.328, 0.0], [0.0, 0.0, 46.234]], "sites_fractional": [["Si", 0.0056, 0.4942, 0.5909], ["Si", 0.1714, 0.8392, 0.5909], ["Si", 0.9962, 0.0002, 0.5937], ["Si", 0.1672, 0.3208, 0.5958], ["Si", 0.3302, 0.6612, 0.5943], ["Si", 0.3394, 0.1687, 0.5931], ["Si", 0.5033, 0.5002, 0.5938], ["Si", 0.6632, 0.819, 0.593], ["Si", 0.5007, 0.9992, 0.5918], ["Si", 0.674, 0.3329, 0.5904], ["Si", 0.8501, 0.6684, 0.5935], ["Si", 0.826, 0.1543, 0.5926], ["C", 0.1679, 0.667, 0.5788], ["C", 0.3373, 0.002, 0.578], ["C", 0.1679, 0.1612, 0.5796], ["C", 0.3322, 0.4943, 0.5805], ["C", 0.4991, 0.8281, 0.5805], ["C", 0.5041, 0.3344, 0.5796], ["C", 0.673, 0.6599, 0.5798], ["C", 0.8286, 0.991, 0.5788], ["C", 0.6671, 0.1632, 0.5774], ["C", 0.8403, 0.5, 0.5781], ["C", 0.0029, 0.8373, 0.5791], ["C", 0.0005, 0.3233, 0.5806], ["Si", 0.167, 0.6669, 0.5381], ["Si", 0.3339, 0.0009, 0.5378], ["Si", 0.1667, 0.1655, 0.5387], ["Si", 0.3324, 0.4983, 0.5391], ["Si", 0.4995, 0.8322, 0.5389], ["Si", 0.5003, 0.3337, 0.5384], ["Si", 0.668, 0.6651, 0.5387], ["Si", 0.8321, 0.9981, 0.5383], ["Si", 0.6666, 0.1657, 0.5375], ["Si", 0.8346, 0.5007, 0.5377], ["Si", 0.9998, 0.8343, 0.5383], ["Si", 0.0004, 0.331, 0.5388], ["C", 0.1667, 0.5, 0.5248], ["C", 0.3333, 0.8333, 0.5248], ["C", 0.1667, 1.0, 0.5248], ["C", 0.3333, 0.3333, 0.5248], ["C", 0.5, 0.6667, 0.5248], ["C", 0.5, 0.1667, 0.5248], ["C", 0.6667, 0.5, 0.5248], ["C", 0.8333, 0.8333, 0.5248], ["C", 0.6667, 1.0, 0.5248], ["C", 0.8333, 0.3333, 0.5248], ["C", 0.0, 0.6667, 0.5248], ["C", 0.0, 0.1667, 0.5248], ["Si", 0.1667, 0.5, 0.4838], ["Si", 0.3333, 0.8333, 0.4838], ["Si", 0.1667, 1.0, 0.4838], ["Si", 0.3333, 0.3333, 0.4838], ["Si", 0.5, 0.6667, 0.4838], ["Si", 0.5, 0.1667, 0.4838], ["Si", 0.6667, 0.5, 0.4838], ["Si", 0.8333, 0.8333, 0.4838], ["Si", 0.6667, 1.0, 0.4838], ["Si", 0.8333, 0.3333, 0.4838], ["Si", 0.0, 0.6667, 0.4838], ["Si", 0.0, 0.1667, 0.4838], ["C", 0.1667, 0.6667, 0.4702], ["C", 0.3333, 0.0, 0.4702], ["C", 0.1667, 0.1667, 0.4702], ["C", 0.3333, 0.5, 0.4702], ["C", 0.5, 0.8333, 0.4702], ["C", 0.5, 0.3333, 0.4702], ["C", 0.6667, 0.6667, 0.4702], ["C", 0.8333, 0.0, 0.4702], ["C", 0.6667, 0.1667, 0.4702], ["C", 0.8333, 0.5, 0.4702], ["C", 0.0, 0.8333, 0.4702], ["C", 0.0, 0.3333, 0.4702], ["Si", 0.1667, 0.6667, 0.4293], ["Si", 0.3333, 0.0, 0.4293], ["Si", 0.1667, 0.1667, 0.4293], ["Si", 0.3333, 0.5, 0.4293], ["Si", 0.5, 0.8333, 0.4293], ["Si", 0.5, 0.3333, 0.4293], ["Si", 0.6667, 0.6667, 0.4293], ["Si", 0.8333, 0.0, 0.4293], ["Si", 0.6667, 0.1667, 0.4293], ["Si", 0.8333, 0.5, 0.4293], ["Si", 0.0, 0.8333, 0.4293], ["Si", 0.0, 0.3333, 0.4293], ["C", 1.0, 0.5, 0.4159], ["C", 0.1667, 0.8333, 0.4159], ["C", 0.0, 0.0, 0.4159], ["C", 0.1667, 0.3333, 0.4159], ["C", 0.3333, 0.6667, 0.4159], ["C", 0.3333, 0.1667, 0.4159], ["C", 0.5, 0.5, 0.4159], ["C", 0.6667, 0.8333, 0.4159], ["C", 0.5, 1.0, 0.4159], ["C", 0.6667, 0.3333, 0.4159], ["C", 0.8333, 0.6667, 0.4159], ["C", 0.8333, 0.1667, 0.4159], ["Si", 1.0, 0.5, 0.3749], ["Si", 0.1667, 0.8333, 0.3749], ["Si", 0.0, 0.0, 0.3749], ["Si", 0.1667, 0.3333, 0.3749], ["Si", 0.3333, 0.6667, 0.3749], ["Si", 0.3333, 0.1667, 0.3749], ["Si", 0.5, 0.5, 0.3749], ["Si", 0.6667, 0.8333, 0.3749], ["Si", 0.5, 1.0, 0.3749], ["Si", 0.6667, 0.3333, 0.3749], ["Si", 0.8333, 0.6667, 0.3749], ["Si", 0.8333, 0.1667, 0.3749], ["C", 0.1667, 0.6667, 0.3612], ["C", 0.3333, 0.0, 0.3612], ["C", 0.1667, 0.1667, 0.3612], ["C", 0.3333, 0.5, 0.3612], ["C", 0.5, 0.8333, 0.3612], ["C", 0.5, 0.3333, 0.3612], ["C", 0.6667, 0.6667, 0.3612], ["C", 0.8333, 0.0, 0.3612], ["C", 0.6667, 0.1667, 0.3612], ["C", 0.8333, 0.5, 0.3612], ["C", 0.0, 0.8333, 0.3612], ["C", 0.0, 0.3333, 0.3612], ["H", 0.1667, 0.6667, 0.3381], ["H", 0.3333, 0.0, 0.3381], ["H", 0.1667, 0.1667, 0.3381], ["H", 0.3333, 0.5, 0.3381], ["H", 0.5, 0.8333, 0.3381], ["H", 0.5, 0.3333, 0.3381], ["H", 0.6667, 0.6667, 0.3381], ["H", 0.8333, 0.0, 0.3381], ["H", 0.6667, 0.1667, 0.3381], ["H", 0.8333, 0.5, 0.3381], ["H", 0.0, 0.8333, 0.3381], ["H", 0.0, 0.3333, 0.3381], ["Si", 0.9945, 0.5008, 0.9983], ["Si", 0.1695, 0.8379, 0.9979], ["Si", 0.9991, 0.0048, 0.0064], ["Si", 0.1704, 0.3531, 0.9982], ["Si", 0.3381, 0.6722, 0.0018], ["Si", 0.3281, 0.1681, 0.9999], ["Si", 0.5005, 0.4995, 0.001], ["Si", 0.6618, 0.8416, 0.0002], ["Si", 0.4964, 0.0005, 0.0047], ["Si", 0.6576, 0.3277, 0.9981], ["Si", 0.834, 0.6887, 0.994], ["Si", 0.8361, 0.1728, 0.9987], ["C", 0.1646, 0.669, 0.0124], ["C", 0.328, 0.0029, 0.0145], ["C", 0.1641, 0.1762, 0.012], ["C", 0.3369, 0.5044, 0.0147], ["C", 0.4992, 0.8365, 0.0163], ["C", 0.4965, 0.3317, 0.0145], ["C", 0.6662, 0.6741, 0.0115], ["C", 0.8327, 0.0046, 0.0138], ["C", 0.6689, 0.1699, 0.014], ["C", 0.8273, 0.5071, 0.0094], ["C", 0.002, 0.8382, 0.0128], ["C", 0.999, 0.3383, 0.0132], ["Si", 0.166, 0.6671, 0.0537], ["Si", 0.3316, 0.0001, 0.0548], ["Si", 0.1665, 0.1691, 0.0546], ["Si", 0.3336, 0.5004, 0.0547], ["Si", 0.4998, 0.8328, 0.0556], ["Si", 0.4997, 0.3323, 0.0545], ["Si", 0.6669, 0.6676, 0.0534], ["Si", 0.8329, 0.0009, 0.0551], ["Si", 0.6682, 0.1687, 0.0544], ["Si", 0.8312, 0.5018, 0.0524], ["Si", 1.0, 0.8327, 0.0544], ["Si", 0.9998, 0.3346, 0.0539], ["C", 0.1667, 0.5, 0.068], ["C", 0.3333, 0.8333, 0.068], ["C", 0.1667, 1.0, 0.068], ["C", 0.3333, 0.3333, 0.068], ["C", 0.5, 0.6667, 0.068], ["C", 0.5, 0.1667, 0.068], ["C", 0.6667, 0.5, 0.068], ["C", 0.8333, 0.8333, 0.068], ["C", 0.6667, 1.0, 0.068], ["C", 0.8333, 0.3333, 0.068], ["C", 0.0, 0.6667, 0.068], ["C", 0.0, 0.1667, 0.068], ["Si", 0.1667, 0.5, 0.1089], ["Si", 0.3333, 0.8333, 0.1089], ["Si", 0.1667, 1.0, 0.1089], ["Si", 0.3333, 0.3333, 0.1089], ["Si", 0.5, 0.6667, 0.1089], ["Si", 0.5, 0.1667, 0.1089], ["Si", 0.6667, 0.5, 0.1089], ["Si", 0.8333, 0.8333, 0.1089], ["Si", 0.6667, 1.0, 0.1089], ["Si", 0.8333, 0.3333, 0.1089], ["Si", 0.0, 0.6667, 0.1089], ["Si", 0.0, 0.1667, 0.1089], ["C", 0.1667, 0.6667, 0.1226], ["C", 0.3333, 0.0, 0.1226], ["C", 0.1667, 0.1667, 0.1226], ["C", 0.3333, 0.5, 0.1226], ["C", 0.5, 0.8333, 0.1226], ["C", 0.5, 0.3333, 0.1226], ["C", 0.6667, 0.6667, 0.1226], ["C", 0.8333, 0.0, 0.1226], ["C", 0.6667, 0.1667, 0.1226], ["C", 0.8333, 0.5, 0.1226], ["C", 0.0, 0.8333, 0.1226], ["C", 0.0, 0.3333, 0.1226], ["Si", 0.1667, 0.6667, 0.1634], ["Si", 0.3333, 0.0, 0.1634], ["Si", 0.1667, 0.1667, 0.1634], ["Si", 0.3333, 0.5, 0.1634], ["Si", 0.5, 0.8333, 0.1634], ["Si", 0.5, 0.3333, 0.1634], ["Si", 0.6667, 0.6667, 0.1634], ["Si", 0.8333, 0.0, 0.1634], ["Si", 0.6667, 0.1667, 0.1634], ["Si", 0.8333, 0.5, 0.1634], ["Si", 0.0, 0.8333, 0.1634], ["Si", 0.0, 0.3333, 0.1634], ["C", 1.0, 0.5, 0.1769], ["C", 0.1667, 0.8333, 0.1769], ["C", 0.0, 0.0, 0.1769], ["C", 0.1667, 0.3333, 0.1769], ["C", 0.3333, 0.6667, 0.1769], ["C", 0.3333, 0.1667, 0.1769], ["C", 0.5, 0.5, 0.1769], ["C", 0.6667, 0.8333, 0.1769], ["C", 0.5, 1.0, 0.1769], ["C", 0.6667, 0.3333, 0.1769], ["C", 0.8333, 0.6667, 0.1769], ["C", 0.8333, 0.1667, 0.1769], ["Si", 1.0, 0.5, 0.2178], ["Si", 0.1667, 0.8333, 0.2178], ["Si", 0.0, 0.0, 0.2178], ["Si", 0.1667, 0.3333, 0.2178], ["Si", 0.3333, 0.6667, 0.2178], ["Si", 0.3333, 0.1667, 0.2178], ["Si", 0.5, 0.5, 0.2178], ["Si", 0.6667, 0.8333, 0.2178], ["Si", 0.5, 1.0, 0.2178], ["Si", 0.6667, 0.3333, 0.2178], ["Si", 0.8333, 0.6667, 0.2178], ["Si", 0.8333, 0.1667, 0.2178], ["C", 0.1667, 0.6667, 0.2315], ["C", 0.3333, 0.0, 0.2315], ["C", 0.1667, 0.1667, 0.2315], ["C", 0.3333, 0.5, 0.2315], ["C", 0.5, 0.8333, 0.2315], ["C", 0.5, 0.3333, 0.2315], ["C", 0.6667, 0.6667, 0.2315], ["C", 0.8333, 0.0, 0.2315], ["C", 0.6667, 0.1667, 0.2315], ["C", 0.8333, 0.5, 0.2315], ["C", 0.0, 0.8333, 0.2315], ["C", 0.0, 0.3333, 0.2315], ["H", 0.1667, 0.6667, 0.2546], ["H", 0.3333, 0.0, 0.2546], ["H", 0.1667, 0.1667, 0.2546], ["H", 0.3333, 0.5, 0.2546], ["H", 0.5, 0.8333, 0.2546], ["H", 0.5, 0.3333, 0.2546], ["H", 0.6667, 0.6667, 0.2546], ["H", 0.8333, 0.0, 0.2546], ["H", 0.6667, 0.1667, 0.2546], ["H", 0.8333, 0.5, 0.2546], ["H", 0.0, 0.8333, 0.2546], ["H", 0.0, 0.3333, 0.2546], ["Si", 0.8079, 0.92, 0.8812], ["B", 0.5287, 0.0418, 0.7518], ["N", 0.8063, 0.5079, 0.8759], ["Si", 0.8988, 0.6427, 0.6918], ["N", 0.5349, 0.2457, 0.7217], ["N", 0.4952, 0.5065, 0.6319], ["B", 0.6788, 0.3285, 0.7341], ["Si", 0.3429, 0.0204, 0.6429], ["N", 0.5705, 0.6563, 0.6785], ["N", 0.8585, 0.3882, 0.9122], ["O", 0.2452, 0.2681, 0.8921], ["N", 0.0152, 0.4877, 0.63], ["N", 0.3487, 0.9857, 0.6801], ["Si", 0.0329, 0.9181, 0.691], ["Si", 0.9345, 0.331, 0.9386], ["O", 0.8535, 0.7571, 0.9606], ["B", 0.7714, 0.3264, 0.6909], ["Si", 0.2368, 0.0119, 0.9398], ["N", 0.9912, 0.4924, 0.9613], ["O", 0.4934, 0.3606, 0.9156], ["O", 0.495, 0.5199, 0.8717], ["B", 0.9795, 0.3569, 0.8284], ["Si", 0.0875, 0.6794, 0.8092], ["N", 0.2997, 0.6409, 0.6309], ["N", 0.1652, 0.8393, 0.96], ["N", 0.7953, 0.3137, 0.7206], ["N", 0.1997, 0.3178, 0.79], ["N", 0.378, 0.5384, 0.9188], ["O", 0.9721, 0.6875, 0.832], ["O", 0.2367, 0.8367, 0.8095], ["O", 0.2763, 0.6017, 0.7758], ["N", 0.8448, 0.1722, 0.9612], ["Si", 0.7204, 0.805, 0.6965], ["N", 0.8055, 0.921, 0.9182], ["B", 0.1117, 0.0471, 0.7412], ["O", 0.4575, 0.6532, 0.8229], ["B", 0.161, 0.5637, 0.6353], ["N", 0.4964, 0.029, 0.6286], ["N", 0.9171, 0.6282, 0.7268], ["N", 0.953, 0.6714, 0.9194], ["Si", 0.4343, 0.5208, 0.6998], ["N", 0.7026, 0.631, 0.8306], ["Si", 0.7407, 0.0028, 0.9413], ["N", 0.7828, 0.1131, 0.6293], ["Si", 0.0863, 0.7571, 0.7394], ["N", 0.3567, 0.1826, 0.6317], ["N", 0.8364, 0.4733, 0.677], ["Si", 0.5761, 0.0223, 0.85], ["Si", 0.0224, 0.1837, 0.7839], ["O", 0.3635, 0.6787, 0.9676], ["Si", 0.3685, 0.0101, 0.8023], ["N", 0.6575, 0.1938, 0.6767], ["N", 0.3467, 0.346, 0.6833], ["N", 0.807, 0.7032, 0.7767], ["Si", 0.8885, 0.1444, 0.8503], ["N", 0.3178, 0.5772, 0.7092], ["Si", 0.8428, 0.6575, 0.8564], ["B", 0.2761, 0.6681, 0.7146], ["B", 0.2315, 0.8483, 0.6906], ["B", 0.487, 0.4749, 0.7568], ["N", 0.7368, 0.8366, 0.7311], ["N", 0.4061, 0.0519, 0.7644], ["B", 0.8741, 0.5323, 0.9047], ["N", 0.9899, 0.3106, 0.7649], ["N", 0.0824, 0.782, 0.6758], ["Si", 0.5123, 0.0421, 0.8976], ["Si", 0.8571, 0.5772, 0.7611], ["N", 0.3186, 0.1689, 0.9624], ["Si", 0.3983, 0.1962, 0.7465], ["B", 0.5752, 0.6536, 0.647], ["Si", 0.3374, 0.2854, 0.7996], ["O", 0.5055, 0.4708, 0.9665], ["N", 0.0837, 0.0016, 0.9225], ["B", 0.0898, 0.1368, 0.6476], ["N", 0.3987, 0.0563, 0.922], ["Si", 0.3975, 0.4254, 0.8997], ["O", 0.2929, 0.1175, 0.8071], ["B", 0.0553, 0.7763, 0.6433], ["Si", 0.2814, 0.5577, 0.9423], ["Si", 0.9112, 0.8207, 0.9221], ["Si", 0.7941, 0.9664, 0.6435], ["Si", 0.4792, 0.3252, 0.9495], ["O", 0.9769, 0.0901, 0.8747], ["N", 0.5168, 0.0364, 0.8187], ["O", 0.5143, 0.5006, 0.7279], ["N", 0.7441, 0.3928, 0.7636], ["Si", 0.5141, 0.0995, 0.6996], ["N", 0.7142, 0.3369, 0.6264], ["O", 0.5171, 0.9916, 0.7235], ["N", 0.856, 0.7895, 0.8799], ["N", 0.1834, 0.8729, 0.628], ["Si", 0.1411, 0.4442, 0.785], ["O", 0.7648, 0.957, 0.6779], ["B", 0.2378, 0.2099, 0.6976], ["N", 0.9034, 0.3119, 0.8556], ["O", 0.1903, 0.6279, 0.926], ["Si", 0.6616, 0.1653, 0.6409], ["N", 0.6654, 0.795, 0.6303], ["O", 0.6676, 0.8799, 0.9664], ["O", 0.4814, 0.9841, 0.9705], ["O", 0.5107, 0.588, 0.7742], ["O", 0.0194, 0.2569, 0.919], ["N", 0.7289, 0.9875, 0.8567], ["O", 0.5167, 0.8439, 0.7774], ["N", 0.224, 0.7647, 0.7171], ["Si", 0.0871, 0.1598, 0.9055], ["N", 0.6227, 0.1758, 0.8731], ["Si", 0.859, 0.4879, 0.6408], ["Si", 0.5142, 0.5498, 0.8382], ["N", 0.9114, 0.6667, 0.63], ["Si", 0.8194, 0.2721, 0.7559], ["N", 0.4448, 0.3368, 0.7693], ["N", 0.01, 0.0357, 0.7633], ["O", 0.4314, 0.3898, 0.8252], ["N", 0.9727, 0.0162, 0.6314], ["N", 0.9576, 0.2047, 0.8173], ["N", 0.065, 0.495, 0.8132], ["Si", 0.7842, 0.333, 0.8776], ["B", 0.7529, 0.6694, 0.8035], ["B", 0.6572, 0.9639, 0.7777], ["O", 0.455, 0.9113, 0.8743], ["Si", 0.83, 0.8752, 0.7607], ["O", 0.1874, 0.4011, 0.9641], ["N", 0.6339, 0.0551, 0.9239], ["N", 0.2409, 0.1738, 0.7282], ["N", 0.1181, 0.0992, 0.678], ["N", 0.8597, 0.7788, 0.6843], ["N", 0.0386, 0.6705, 0.7728], ["Si", 0.4417, 0.6776, 0.7883], ["N", 0.6086, 0.2811, 0.9615], ["N", 0.0845, 0.9134, 0.7269], ["Si", 0.5428, 0.1087, 0.9469], ["Si", 0.3544, 0.3389, 0.6462], ["Si", 0.0766, 0.6637, 0.9422], ["N", 0.6777, 0.0954, 0.7646], ["N", 0.177, 0.2836, 0.6337], ["O", 0.7656, 0.9368, 0.7866]]}, "definitions": "The barrier for holes is the channel's valence edge less the insulator's, and that for electrons is the insulator's conduction edge less the channel's. By our own rule, the glass's valence edge passes over one filled level for every 20 anions, which in oxides usually puts it 0.2 to 0.7 eV under the highest, and with nitrogen can put it further. Its conduction edge passes over up to as many empty levels that are spread over fewer than ten atoms.", "run_times": ["r²SCAN and HSE06 on the channel's crystal (8 atoms): 8 s on 16 vCPUs (Intel Xeon).", "melt, quench and vibrations of the glass with PET-MAD, 6 runs (135 atoms): 1,531 to 3,110 s each on 4 vCPUs (AMD EPYC, Intel Xeon).", "r²SCAN relaxation of the glass in the DFT code, with no result, 2 runs: 407 to 924 s each on 16 vCPUs (Intel Xeon).", "r²SCAN relaxation of the glass in the DFT code, 4 runs (135 atoms): 185 to 404 s each on 16 vCPUs (Intel Xeon).", "levels of the glass in the DFT code, once with HSE06 and twice with dielectric-dependent PBE0, 4 runs (135 atoms): 255 to 392 s each on 16 vCPUs (Intel Xeon).", "melt and quench of the insulator on the channel with PET-MAD, 10 runs (305 atoms): 1,459 to 2,209 s each on 16 vCPUs (AMD EPYC).", "r²SCAN relaxation of the stack in the DFT code, 10 runs (401 atoms): 203 to 559 s each on 16 vCPUs (Intel Xeon)."]}